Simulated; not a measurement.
{"formula": "BaMgGe2", "space_group": "Pnma", "property": "orbital make-up of the electronic states", "method": {"name": "r²SCAN, with Löwdin's projections of the states", "program": "our DFT code", "known_error": "In our tests on 61 crystals, our DFT code and VASP agreed within 0.05 eV on a centre and 1 point on a share nine times in ten, but another choice of orbitals often changes a share by 10 to 60% of itself, and typically moves a centre by 0.1 eV, or by 0.3 for an early metal's d and 0.7 for a metal's p."}, "notes": ["Our DFT code projects the states on free atoms' orbitals, made orthogonal by Löwdin's method, and our own script averages over energy, so counts and shares are approximate.", "A shell's centre is the mean energy of the middle 80% of its filled states, over all its element's atoms, and its marks are the means around their 10% and 90% points. Its count includes its share of the bonds, so a formally empty shell has one too.", "Energies are from the Fermi level, and states are counted down to −17 eV. A shell may have gaps between its marks, so its centre is a mean and needn't be a level. Weight in a distant band can pull a mark far out, and the centre too.", "Densities of states are of both spins, and are converged to about 5%, except beside narrow peaks and in dips. Those at the Fermi level are averaged over about 0.1 eV, so beside a steep edge they take in its tail.", "The rest of the states lies in shells that aren't named, such as most elements' outer s, or in no orbital, as between the atoms. Most metals' empty p shells aren't projected on, so their neighbours' counts and shares take in part of that weight.", "The empty d shell of Ba is projected on for the shares, and not for the counts.", "The d shell of Ba is wide enough to take in part of the neighbours' states, so its weight at the Fermi level can be too high.", "These states are calculated without spin–orbit coupling, which would split Ba 5p."], "structure": {"cell": {"a": 8.381, "b": 4.243, "c": 11.646}, "sites": [["Ba", "4c", 0.1179, 0.25, 0.1271], ["Mg", "4c", 0.0166, 0.25, 0.6231], ["Ge", "4c", 0.1908, 0.25, 0.8261], ["Ge", "4c", 0.1963, 0.25, 0.4266]], "relaxed_in": "r²SCAN", "starting_structure": "a calculated one from the Alexandria database"}, "values": {"filled_shells": {"Ba 5p": {"electrons_per_atom": 6.0, "centre_eV": -14.0, "lower_mark_eV": -14.3, "upper_mark_eV": -13.3}, "Ge 4s": {"electrons_per_atom": 1.6, "centre_eV": -8.78, "lower_mark_eV": -10.8, "upper_mark_eV": -4.8}, "Ge 4p": {"electrons_per_atom": 3.6, "centre_eV": -2.84, "lower_mark_eV": -7.0, "upper_mark_eV": -1.0}}, "states_at_the_fermi_level_per_eV_per_atom": 0.17, "mean_states_per_eV_per_atom_in_ranges_from_the_fermi_level": {"−1.5 to 0 eV": 0.31, "−0.3 to 0 eV": 0.18, "0 to 0.3 eV": 0.23, "0 to 1.5 eV": 0.45}, "shares_at_the_fermi_level_percent": {"Ge 4p": 49, "Ba 5d": 27, "Ge 4s": 13, "the rest": 10}, "states_at_the_fermi_level_per_eV_per_atom_of_its_element": {"Ba 5d": 0.18, "Ge 4s": 0.044, "Ge 4p": 0.17}}, "ground_state": {"method": "r²SCAN", "program": "our DFT code", "energy_above_hull_meV_per_atom": 49, "magnetic_order": "none"}, "notes_on_the_results": {"notes": ["Within 1.5 eV of the Fermi level the density of states, per eV and atom and averaged over about 0.1 eV, is highest (0.63) at +0.65 eV. Within 1.5 eV of the Fermi level it is lowest (0.15) at −0.05 eV."]}, "run_times": {"this_property": ["Our DFT code, r²SCAN single point with density of states, 2 runs (16 atoms, 135 k-points, 768-point k-mesh for the density of states): 59 to 63 s each on 16 vCPUs (AMD EPYC).", "Of these, the runs added for the analysis of the shells (methods run: r²SCAN) used 17 vCPU-minutes.", "Of these, the runs added for the analysis of the Fermi level (methods run: r²SCAN) used 16 vCPU-minutes.", "A calculation may also rest on runs that weren't added for it."]}}